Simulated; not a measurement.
{"formula": "YZrPt2", "space_group": "P2_1/m", "property": "Bader charges", "method": {"name": "r²SCAN, with Bader's analysis of the density", "program": "our DFT code", "known_error": "In our tests on over 100 crystals, our DFT code's and VASP's mean charges of an element differed by 0.01 e in the median, and by about 0.3 e at most, in perchlorates, where our DFT code's match a calculation with all the electrons."}, "notes": ["A Bader charge is not an oxidation state: in a salt it's usually smaller, and in an alloy it also counts how the atoms share the space.", "Our own script averages the atoms' charges, and gives any maximum of the density on a bond between two like atoms of a non-metal or metalloid to those atoms.", "Electrons between the atoms, as in an electride, count as an atom's unless the density has a maximum there.", "The values leave out spin–orbit coupling."], "values": {"mean_charges_e": {"Y": 1.75, "Zr": 1.77, "Pt": -1.76}, "mean_basin_volumes_Å3": {"Y": 15.0, "Zr": 13.7, "Pt": 26.9}}, "structure": {"cell": {"a": 5.476, "b": 4.404, "c": 7.223, "beta": 108.73}, "sites": [["Y", "2e", 0.2253, 0.25, 0.4297], ["Zr", "2e", 0.2148, 0.25, 0.9326], ["Pt", "2e", 0.6713, 0.25, 0.2665], ["Pt", "2e", 0.6892, 0.25, 0.8209]], "relaxed_in": "r²SCAN", "starting_structure": "a calculated one from the Alexandria database"}, "ground_state": {"method": "r²SCAN", "program": "our DFT code", "energy_above_hull_meV_per_atom": 21, "magnetic_order": "none"}, "run_times": {"this_property": ["Our DFT code, r²SCAN single point with Bader charges (8 atoms, 560 k-points): 13 s on 16 vCPUs (AMD EPYC)."]}}